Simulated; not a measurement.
{"material": "amorphous SiO₂/largely crystalline HfO₂ with an oxide layer of 75% Cs and 25% Mg", "family": "dipole layers between amorphous silica and largely crystalline hafnia", "design": {"dopant": "Cs", "codopant": "Mg", "share": 25}, "added_cations_1e14_per_cm2": {"Cs": 5.44, "Mg": 1.81}, "method": "Learned potentials made this structure. NEP89 quenched the two films, and PET-MAD relaxed them, and then, with every mass set to 25 u, melted the middle of the stack at 5000 K, held it at 3200 K for 4.5 ps, cooled it to 1400 K in 9 ps and then to 100 K, and relaxed it. r²SCAN at 500 eV (PAW, Γ point, dipole correction) then relaxed it for up to 12 steps, towards 0.12 eV/Å. Atoms tagged 0 stayed where the potentials put them, and those tagged 2 moved as one body. The undoped stacks' and crystalline oxides' values were calculated beforehand in the DFT code, with the same PAW files. A threshold shift is the vacuum step of a blank, which is the same stack with a layer of HfO₂, less this stack's.", "check_against_measurements": "This method missed its check: for six elements, differences between mean shifts were 0.32 V off, where 0.25 was allowed and predicting no change gives 0.44. That supports a large change's direction, and not its size. The other quantities are unchecked. No measured shift was compared for Cs.", "limits": "There is no silicon channel, gate metal or fixed charge, and the layer was put at the interface by hand. The potentials have no explicit long-range electrostatics. PET-MAD's energies favour large dipoles more than r²SCAN's do, so it probably exaggerates differences between layers. The slab's free faces can set its gap. The melt's height is fixed by an assumed volume for each oxide, which the added thickness mostly repeats.", "note": "This is one small glass. Its step scatters from glass to glass by 0.6 to 1.2 V, depending on the layer, so only the mean of many is a prediction. A state's shares are as the DFT code divides it among the atoms, and another division would give other shares.", "zero_of_the_shifts": "The blank only adds HfO₂ to HfO₂, which should shift nothing, yet its vacuum step lies 0.26 ± 0.05 V from that of the stack with no layer, for an unknown cause. So the zero of these shifts is unsure by about that much, and those from the blank were mostly more negative than the measured ones.", "threshold_shift_of_all_cells_V": {"mean": -1.752, "standard_error": 0.116, "cells": 122, "mean_from_the_stack_with_no_layer": -1.481}, "r2SCAN": {"vacuum_step_hafnia_less_silica_eV": -0.037, "slab_gap_eV": 3.681, "highest_filled_state_shares": {"O": 0.92, "Si": 0.0, "Hf": 0.05, "Cs": 0.03, "Mg": 0.0}, "lowest_empty_state_shares": {"O": 0.62, "Si": 0.15, "Hf": 0.05, "Cs": 0.12, "Mg": 0.05}, "threshold_shift_V": -1.301, "largest_force_left_eV_per_angstrom": 0.445, "dopants": {"Cs": {"effective_coordination_number": 5.94, "oxygen_bond_angstrom": 3.056, "share_of_its_oxygens_on_Si": 0.66, "share_of_its_oxygens_on_Hf": 0.38}, "Mg": {"effective_coordination_number": 3.77, "oxygen_bond_angstrom": 2.008, "share_of_its_oxygens_on_Si": 0.71, "share_of_its_oxygens_on_Hf": 0.29}}, "Si_O_Si_bridges": 46, "oxygens_on_one_Si": 5, "O_O_bonds": 0}, "structure_from_the_learned_potentials": {"cell_angstrom": [10.5, 10.5, 30.0], "elements": "O Si O O O O Si O O O Si O O O Si O O Si O Si O Si O O O Si O Si Si O Si Si O O O O Si O O O O O Si O O O O O Si Si Si Si O O O O O O O O Si O O Si Si Si O O Si O Si O Hf O O O Hf Hf Hf O O O Hf Hf O O O Hf Hf O O Hf O O O O Hf O O Hf Hf Hf O O O O O O Hf O Hf O O O O O Hf O Hf Hf O Hf O Hf O O O O O O Hf O Hf O O O O O Hf Hf O O O O O O O Cs Cs Cs Mg Mg Cs O Cs Cs O", "tags": "1010111101100101101110101000101111011100001000010010101001000001011011002222222111221221121211111221122211222111212121212121212122112212121112111111111111111", "positions_angstrom": [[7.925, 8.693, 11.939], [9.276, 6.598, 8.841], [1.126, 10.056, 10.079], [2.996, 5.014, 5.124], [8.4, 1.993, 10.966], [9.347, 9.139, 13.953], [1.764, 7.442, 13.068], [8.654, 0.658, 15.586], [1.563, 6.036, 6.855], [8.549, 6.328, 10.284], [9.49, 2.437, 12.052], [9.256, 2.443, 7.408], [2.486, 1.594, 8.848], [7.296, 0.246, 13.404], [8.118, 1.306, 7.297], [9.72, 1.24, 13.164], [4.521, 4.44, 12.235], [5.619, 5.34, 8.395], [3.359, 0.368, 11.289], [2.502, 0.21, 9.809], [9.105, 3.859, 12.691], [3.418, 9.474, 7.378], [2.454, 3.261, 13.387], [8.483, 7.932, 8.322], [5.254, 9.358, 12.614], [4.455, 5.193, 5.826], [5.246, 6.572, 5.464], [1.819, 4.564, 6.191], [6.757, 9.825, 12.156], [4.248, 5.209, 7.484], [3.636, 9.805, 12.491], [0.798, 3.746, 10.325], [2.29, 5.89, 12.794], [10.278, 4.884, 10.844], [0.328, 7.123, 8.787], [8.837, 6.461, 12.885], [8.796, 0.193, 14.056], [2.313, 4.158, 10.794], [0.644, 3.569, 8.695], [4.739, 2.2, 7.541], [10.146, 8.079, 6.413], [4.772, 8.794, 6.802], [9.264, 8.026, 12.705], [6.522, 4.073, 7.876], [7.016, 1.912, 6.263], [3.622, 9.763, 8.98], [6.17, 6.789, 7.922], [5.936, 2.761, 10.615], [5.922, 2.996, 6.785], [5.887, 7.631, 6.549], [7.023, 1.598, 10.244], [8.675, 8.676, 6.897], [3.042, 10.474, 13.842], [8.685, 10.321, 6.946], [0.442, 2.441, 11.284], [0.257, 4.085, 6.088], [2.465, 3.141, 6.712], [1.736, 7.756, 14.629], [2.119, 8.528, 7.231], [7.323, 1.287, 8.712], [10.026, 3.853, 7.541], [3.101, 0.407, 6.645], [5.366, 3.873, 5.524], [5.765, 4.283, 11.163], [0.922, 7.451, 7.294], [8.79, 5.285, 11.647], [7.115, 4.873, 11.768], [9.201, 5.213, 7.942], [2.845, 4.39, 12.342], [5.303, 5.262, 9.946], [3.167, 1.871, 7.393], [7.318, 8.254, 6.059], [9.714, 2.483, 23.347], [8.359, 9.487, 24.807], [3.109, 5.983, 24.817], [8.359, 5.982, 24.809], [9.727, 5.982, 23.34], [7.058, 4.23, 24.446], [9.727, 9.484, 23.338], [1.834, 2.263, 20.447], [4.173, 5.938, 21.156], [7.221, 9.72, 20.327], [1.812, 7.732, 24.447], [7.064, 7.733, 24.438], [9.56, 2.528, 21.162], [8.301, 0.747, 22.857], [5.909, 2.485, 24.875], [10.301, 0.873, 16.723], [8.069, 7.934, 20.73], [3.051, 4.225, 22.866], [7.139, 2.172, 20.358], [1.804, 0.735, 24.454], [6.146, 2.451, 17.403], [4.175, 9.428, 21.277], [0.962, 0.833, 15.166], [4.043, 4.209, 19.023], [8.428, 0.676, 20.722], [0.657, 2.483, 24.876], [5.58, 4.23, 23.062], [8.07, 4.072, 20.743], [5.464, 2.656, 19.137], [4.475, 5.983, 23.344], [0.331, 4.23, 23.064], [5.919, 5.988, 24.867], [9.386, 4.342, 19.257], [0.31, 2.622, 17.378], [3.063, 7.735, 22.863], [5.579, 0.737, 23.062], [4.462, 2.484, 23.354], [9.77, 0.724, 19.015], [3.259, 0.714, 20.71], [4.302, 0.987, 19.098], [5.92, 9.482, 24.868], [1.394, 7.521, 19.179], [5.59, 7.735, 23.05], [0.717, 9.662, 17.25], [7.058, 0.736, 24.446], [5.599, 6.048, 17.042], [4.474, 9.485, 23.346], [0.205, 6.024, 19.838], [3.1, 2.486, 24.835], [2.976, 7.756, 20.654], [8.302, 4.224, 22.858], [0.25, 2.764, 19.369], [0.668, 5.986, 24.871], [1.391, 4.473, 19.238], [3.108, 9.486, 24.818], [6.692, 7.05, 19.813], [0.331, 0.737, 23.063], [3.05, 0.747, 22.868], [5.252, 5.995, 18.92], [3.994, 7.55, 19.022], [1.806, 4.23, 24.453], [8.351, 2.485, 24.826], [4.259, 2.591, 21.247], [0.341, 7.734, 23.054], [6.539, 4.474, 19.633], [8.314, 7.735, 22.853], [0.298, 9.237, 19.226], [2.917, 4.267, 20.725], [9.681, 9.496, 21.17], [0.667, 9.48, 24.87], [9.41, 7.7, 19.221], [9.182, 5.969, 21.241], [1.864, 9.749, 20.294], [1.618, 6.014, 21.213], [2.935, 8.338, 12.33], [5.753, 6.682, 14.172], [5.178, 2.099, 14.819], [5.904, 9.467, 17.795], [1.713, 9.545, 15.307], [1.68, 1.489, 13.453], [2.417, 5.218, 16.497], [0.349, 7.858, 12.309], [8.047, 4.436, 16.588], [2.964, 7.006, 9.843], [6.506, 0.197, 10.849]]}, "structure_after_r2SCAN": {"cell_angstrom": [10.5, 10.5, 30.0], "elements": "O Si O O O O Si O O O Si O O O Si O O Si O Si O Si O O O Si O Si Si O Si Si O O O O Si O O O O O Si O O O O O Si Si Si Si O O O O O O O O Si O O Si Si Si O O Si O Si O Hf O O O Hf Hf Hf O O O Hf Hf O O O Hf Hf O O Hf O O O O Hf O O Hf Hf Hf O O O O O O Hf O Hf O O O O O Hf O Hf Hf O Hf O Hf O O O O O O Hf O Hf O O O O O Hf Hf O O O O O O O Cs Cs Cs Mg Mg Cs O Cs Cs O", "tags": "1010111101100101101110101000101111011100001000010010101001000001011011002222222111221221121211111221122211222111212121212121212122112212121112111111111111111", "positions_angstrom": [[8.197, 8.676, 11.791], [9.276, 6.598, 8.841], [1.135, 10.069, 10.099], [2.996, 5.014, 5.124], [8.654, 2.417, 10.635], [9.591, 9.052, 13.864], [1.958, 7.47, 12.93], [9.014, 0.616, 15.494], [1.563, 6.036, 6.855], [8.633, 6.278, 10.286], [9.59, 2.449, 11.97], [9.256, 2.443, 7.408], [2.486, 1.594, 8.848], [7.329, -0.204, 13.633], [8.118, 1.306, 7.297], [9.383, 1.129, 12.873], [4.674, 4.502, 12.201], [5.619, 5.34, 8.395], [3.354, 0.448, 11.284], [2.497, 0.213, 9.795], [9.245, 3.838, 12.712], [3.418, 9.474, 7.378], [2.679, 3.274, 13.27], [8.483, 7.932, 8.322], [5.465, 9.247, 12.118], [4.455, 5.193, 5.826], [5.246, 6.572, 5.464], [1.819, 4.564, 6.191], [7.016, 9.754, 12.118], [4.248, 5.209, 7.484], [3.914, 9.773, 12.33], [0.908, 3.735, 10.317], [2.473, 5.92, 12.664], [10.429, 4.882, 10.874], [0.328, 7.123, 8.787], [9.045, 6.447, 12.855], [8.925, 0.052, 14.016], [2.449, 4.145, 10.703], [0.644, 3.569, 8.695], [4.739, 2.2, 7.541], [10.146, 8.079, 6.413], [4.772, 8.794, 6.802], [9.495, 7.997, 12.603], [6.522, 4.073, 7.876], [7.016, 1.912, 6.263], [3.622, 9.763, 8.98], [6.17, 6.789, 7.922], [6.057, 2.828, 10.592], [5.922, 2.996, 6.785], [5.887, 7.631, 6.549], [7.244, 1.774, 10.225], [8.675, 8.676, 6.897], [3.617, 10.441, 13.756], [8.685, 10.321, 6.946], [0.621, 2.424, 11.326], [0.257, 4.085, 6.088], [2.465, 3.141, 6.712], [1.991, 7.825, 14.469], [2.119, 8.528, 7.231], [7.323, 1.287, 8.712], [10.026, 3.853, 7.541], [3.101, 0.407, 6.645], [5.366, 3.873, 5.524], [5.908, 4.341, 11.156], [0.922, 7.451, 7.294], [8.94, 5.257, 11.659], [7.259, 4.878, 11.791], [9.201, 5.213, 7.942], [3.012, 4.421, 12.244], [5.403, 5.315, 9.952], [3.167, 1.871, 7.393], [7.318, 8.254, 6.059], [10.48, 2.84, 22.738], [9.125, 9.844, 24.199], [3.874, 6.34, 24.208], [9.125, 6.339, 24.2], [10.493, 6.339, 22.731], [7.823, 4.587, 23.837], [10.492, 9.841, 22.73], [2.59, 2.608, 19.809], [4.919, 6.293, 20.542], [7.988, 10.074, 19.703], [2.578, 8.089, 23.838], [7.83, 8.09, 23.83], [10.336, 2.882, 20.549], [9.066, 1.104, 22.248], [6.675, 2.842, 24.266], [10.868, 1.133, 16.194], [8.828, 8.285, 20.121], [3.816, 4.582, 22.257], [7.903, 2.533, 19.763], [2.57, 1.092, 23.845], [6.942, 2.895, 16.845], [4.958, 9.79, 20.657], [1.137, 0.793, 14.424], [4.783, 4.551, 18.427], [9.163, 1.037, 20.129], [1.422, 2.84, 24.268], [6.345, 4.587, 22.453], [8.852, 4.432, 20.144], [6.234, 3.025, 18.575], [5.24, 6.34, 22.736], [1.097, 4.587, 22.455], [6.685, 6.345, 24.258], [10.133, 4.676, 18.622], [1.058, 2.869, 16.736], [3.829, 8.092, 22.254], [6.344, 1.094, 22.454], [5.228, 2.841, 22.745], [10.469, 1.077, 18.436], [4.035, 1.073, 20.102], [5.038, 1.373, 18.457], [6.686, 9.838, 24.26], [2.147, 7.902, 18.628], [6.355, 8.092, 22.442], [1.466, 10.084, 16.778], [7.823, 1.093, 23.837], [6.361, 6.362, 16.518], [5.24, 9.842, 22.738], [0.965, 6.372, 19.226], [3.866, 2.843, 24.226], [3.739, 8.13, 20.056], [9.067, 4.581, 22.249], [0.994, 3.094, 18.741], [1.433, 6.343, 24.262], [2.131, 4.806, 18.614], [3.874, 9.843, 24.21], [7.452, 7.413, 19.214], [1.096, 1.094, 22.454], [3.815, 1.104, 22.259], [5.99, 6.343, 18.384], [4.744, 7.913, 18.424], [2.572, 4.587, 23.844], [9.117, 2.842, 24.217], [5.017, 2.943, 20.636], [1.107, 8.091, 22.445], [7.249, 4.841, 19.164], [9.08, 8.092, 22.244], [1.046, 9.602, 18.721], [3.655, 4.609, 20.118], [10.438, 9.859, 20.579], [1.432, 9.837, 24.261], [10.167, 8.059, 18.627], [9.948, 6.314, 20.624], [2.63, 10.117, 19.747], [2.36, 6.33, 20.605], [3.091, 8.387, 12.152], [5.977, 6.834, 13.912], [5.618, 2.249, 14.587], [6.587, 9.77, 17.184], [2.182, 9.671, 14.976], [2.178, 1.452, 12.91], [3.075, 5.205, 15.95], [0.55, 7.8, 12.14], [8.805, 4.882, 15.934], [2.982, 6.972, 9.763], [6.984, 0.454, 11.081]]}, "run_times": ["melt and quench of 2 cells with the learned potential PET-MAD, 64 runs (157 atoms): 2,923 to 5,324 s each on 4 vCPUs (AMD EPYC, Intel Xeon).", "r²SCAN relaxation, 126 runs (157 atoms): 111 to 1,093 s each on 16 vCPUs (AMD EPYC, Intel Xeon).", "HSE06 single point, 4 runs (157 atoms): 379 to 848 s each on 16 vCPUs (AMD EPYC, Intel Xeon)."]}